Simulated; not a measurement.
{"formula": "TiCrNi14", "space_group": "P4/mmm", "property": "plasma frequency and Fermi velocity", "method": {"name": "r²SCAN", "program": "The DFT code and BoltzTraP2 26.3.1", "known_error": "In our tests on 28 metals, its plasma frequencies missed the measured ones by 13% in the median and were mostly too high, most of all in the magnets Fe and FeSn, at 1.7 and 2.6 times the measured."}, "notes": ["BoltzTraP2 interpolated the bands from 1869 irreducible k-points. The sums over the Fermi surface are at 300 K, without spin–orbit coupling. The plasma frequency is Drude's, unscreened. All electrons are taken to have one mean free path λ, which isn't calculated. Correlations that make electrons heavier are left out.", "These are the figures of the magnetic order that is given, and can change much with that order.", "The remaining notes are on the crystal's structure and ground state.", "r²SCAN puts the magnetic metals Cr, Fe and Co too low in energy beside many of their compounds, so one that has been made can seem unstable, most of all where that element is among its competing phases.", "r²SCAN can give a metal moments that are too large, or that the real one lacks, and can choose the wrong order."], "caution": "The crystal's structure or ground state is in some doubt; see the notes after the results.", "structure": {"cell": {"a": 4.972, "c": 7.043}, "sites": [["Ti", "1a", 0, 0, 0], ["Cr", "1c", 0.5, 0.5, 0], ["Ni", "1b", 0, 0, 0.5], ["Ni", "1d", 0.5, 0.5, 0.5], ["Ni", "2e", 0, 0.5, 0.5], ["Ni", "2f", 0, 0.5, 0], ["Ni", "8r", 0.2508, 0.2508, 0.2553]], "relaxed_in": "r²SCAN", "starting_structure": "a calculated one from the Alexandria database"}, "values": {"plasma_frequency_eV": 3.48, "rms_fermi_velocity_1e5_m_per_s": 2.01, "resistivity_times_mean_free_path_1e-16_ohm_m2": 11.5, "lowest_plasma_frequency_eV": 2.65, "highest_plasma_frequency_eV": 3.83, "resistivity_times_mean_free_path_along_best_axis_1e-16_ohm_m2": 10.1, "resistivity_times_mean_free_path_along_worst_axis_1e-16_ohm_m2": 15.9, "spin_polarisation_of_current_percent": 18}, "ground_state": {"method": "r²SCAN", "program": "dft", "energy_above_hull_meV_per_atom": 37, "magnetic_order": "ferrimagnetic", "kind_of_order_is_decided_in_this_method": false}, "notes_on_the_results": {"notes": ["The plasma frequency is 3.83 eV in the ab plane and 2.65 along c, with a root mean square of 3.48.", "The resistivity times λ is 10.1 × 10⁻¹⁶ Ω m² in the ab plane and 15.9 along c, with a harmonic mean of 11.5.", "The mean plasma frequency is 2.67 eV for the majority spin and 2.23 eV for the minority spin, which add in squares. In these sums the two spins have 0.10 and 1.15 states per eV and atom, with root-mean-square velocities of 5.55 and 1.34 × 10⁵ m/s. With one relaxation time, the current's spin polarisation is 18%, in favour of the majority spin.", "The remaining notes are on the crystal's structure and ground state.", "The magnetic order is undecided, since the lowest states are too close to rank with confidence."]}, "run_times": {"this_property": ["r²SCAN single point with band energies, 22 runs (16 atoms, 1,210 k-points, spin-polarised): from 42 s (bands at 160 k-points) to 2.4 min (bands at 267 k-points) on 16 vCPUs, summing to 26 min.", "BoltzTraP2, band interpolation and Boltzmann transport, 5 runs (16 atoms, 27 bands): from 9 s (54 irreducible k-points) to 40 s (1,869 irreducible k-points) on 4 vCPUs (AMD EPYC), summing to 86 s.", "Together these used 7.1 vCPU-hours."]}}